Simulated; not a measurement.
{"formula": "BaRh2Al5", "space_group": "Immm", "property": "plasma frequency and Fermi velocity", "method": {"name": "r²SCAN", "program": "The DFT code and BoltzTraP2 26.3.1", "known_error": "In our tests on 28 metals, its plasma frequencies missed the measured ones by 13% in the median and were mostly too high, most of all in the magnets Fe and FeSn, at 1.7 and 2.6 times the measured."}, "notes": ["BoltzTraP2 interpolated the bands from 560 irreducible k-points. The sums over the Fermi surface are at 300 K, without spin–orbit coupling. The plasma frequency is Drude's, unscreened. All electrons are taken to have one mean free path λ, which isn't calculated. Correlations that make electrons heavier are left out."], "values": {"plasma_frequency_eV": 4.56, "rms_fermi_velocity_1e5_m_per_s": 6.08, "resistivity_times_mean_free_path_1e-16_ohm_m2": 14.8, "lowest_plasma_frequency_eV": 3.73, "highest_plasma_frequency_eV": 5.76, "resistivity_times_mean_free_path_along_best_axis_1e-16_ohm_m2": 9.51, "resistivity_times_mean_free_path_along_worst_axis_1e-16_ohm_m2": 21.5}, "structure": {"cell": {"a": 4.174, "b": 7.263, "c": 10.504}, "sites": [["Ba", "2a", 0, 0, 0], ["Rh", "4j", 0.5, 0, 0.2764], ["Al", "2d", 0.5, 0, 0.5], ["Al", "8l", 0, 0.1879, 0.3282]], "relaxed_in": "r²SCAN", "starting_structure": "a calculated one from the Alexandria database"}, "ground_state": {"method": "r²SCAN", "program": "dft", "energy_above_hull_meV_per_atom": 43, "magnetic_order": "none"}, "notes_on_the_results": {"notes": ["The plasma frequency is 5.76 eV along a, 3.90 along c and 3.73 along b, with a root mean square of 4.56. On their own k-mesh, these sums have 0.43 states per eV and atom at the Fermi level.", "The resistivity times λ is 9.51 × 10⁻¹⁶ Ω m² along a, 19.8 along c and 21.5 along b, with a harmonic mean of 14.8."]}, "run_times": {"this_property": ["r²SCAN single point with band energies (8 atoms, 288 k-points, bands at 98 k-points): 16 s on 4 vCPUs (AMD EPYC).", "r²SCAN single point with band energies, 4 runs (8 atoms, 288 k-points): from 9 s to 12 s (both of those: bands at 320 k-points) on 16 vCPUs (AMD EPYC), summing to 44 s.", "BoltzTraP2, band interpolation and Boltzmann transport, 3 runs (8 atoms, 6 bands): from 6 s (98 irreducible k-points) to 7 s (560 irreducible k-points) on 4 vCPUs (Intel Xeon), summing to 20 s.", "Together these used 14 vCPU-minutes."]}}